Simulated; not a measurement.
{"formula": "C16H8N6", "space_group": "P2_1/c", "property": "spin–orbit splittings at the band edges", "method": {"name": "r²SCAN with spin–orbit coupling", "program": "dft", "known_error": "In our tests on 11 semiconductors with no atom heavier than tellurium, r²SCAN's split-off energies were typically 5% under the measured ones (in Carrier and Wei, arXiv:cond-mat/0403409), while its gaps are usually too narrow, and its spin splittings have had only one test against measurement (Sakano et al., arXiv:1205.3005)."}, "notes": ["The bands, and so the gap, were made self-consistent with spin–orbit coupling, with no atom moved.", "The crystal has an inversion, which with time reversal keeps every level twofold, so no band's spins are split.", "Coordinates of k are in the reciprocal axes of the conventional cell."], "caution": "The crystal's structure or ground state is in some doubt; see the notes after the results.", "structure": {"cell": {"a": 4.748, "b": 12.051, "c": 11.137, "beta": 91.67}, "sites": [["C", "4e", 0.0161, 0.1709, 0.165], ["C", "4e", 0.0474, 0.1486, 0.509], ["C", "4e", 0.1338, 0.7351, 0.0183], ["C", "4e", 0.149, 0.6739, 0.4411], ["C", "4e", 0.1931, 0.2415, 0.6946], ["C", "4e", 0.21, 0.1511, 0.616], ["C", "4e", 0.3349, 0.581, 0.4726], ["C", "4e", 0.3918, 0.0605, 0.6441], ["H", "4e", 0.0057, 0.0996, 0.2237], ["H", "4e", 0.0689, 0.0798, 0.4477], ["H", "4e", 0.2611, 0.7331, 0.1004], ["H", "4e", 0.3166, 0.2419, 0.7779], ["N", "4e", 0.2858, 0.0173, 0.919], ["N", "4e", 0.4643, 0.0147, 0.3335], ["N", "4e", 0.4546, 0.0995, 0.9466]], "relaxed_in": "r²SCAN+rVV10", "starting_structure": "a measured one from the Crystallography Open Database"}, "values": {"r²SCAN_gap_without_the_coupling_eV": 1.68, "r²SCAN_gap_with_the_coupling_eV": 1.68, "valence_top_at": "Γ", "conduction_bottom_at": "zone-boundary point k = (0.5, 0, 0)", "valence_spin_splitting_meV": 0, "valence_spin_splitting_coefficient_α_eV_Å": 0, "conduction_spin_splitting_meV": 0, "conduction_spin_splitting_coefficient_α_eV_Å": 0}, "ground_state": {"method": "r²SCAN+rVV10", "program": "dft", "energy_above_hull_meV_per_atom": 347, "magnetic_order": "none"}, "notes_on_the_results": {"notes": ["Without the coupling, neither edge is a threefold level that lies clear of the other bands, so no split-off energy is given.", "The remaining notes are on the crystal's structure and ground state.", "Its volume ends 7% smaller than in the measured structure from which it began. The calculation leaves out thermal and zero-point expansion.", "In our tests on crystals of molecules, so narrow a gap in r²SCAN+rVV10 was typically 25 to 40% narrower than HSE06's, which may itself be too narrow."]}, "run_times": {"this_property": ["r²SCAN single point, 2 runs (60 atoms): 5 s (20 k-points) and 32 s (72 k-points) on 16 vCPUs.", "r²SCAN single point with band energies, 2 runs (60 atoms, 20 k-points): 9 s (bands at 29 k-points) and 17 s (bands at 69 k-points) on 16 vCPUs (AMD EPYC).", "r²SCAN+SOC single point with band energies (60 atoms, 20 k-points, with a search for the band edges over many further k-points): 17 s on 16 vCPUs (AMD EPYC).", "Together these used 21 vCPU-minutes."]}}